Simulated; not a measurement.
{"formula": "Ni3Pt4Ga2", "space_group": "C2/m", "property": "Bader charges", "method": {"name": "r²SCAN, with Bader's analysis of the density", "program": "our DFT code", "known_error": "In our tests on over 100 crystals, our DFT code's and VASP's mean charges of an element differed by 0.01 e in the median, and by about 0.3 e at most, in perchlorates, where our DFT code's match a calculation with all the electrons."}, "notes": ["Sites are numbered by element in the order of the structure's list, and are given only where an element's atoms differ by 0.05 e or more.", "A Bader charge is not an oxidation state: in a salt it's usually smaller, and in an alloy it also counts how the atoms share the space.", "Our own script averages the atoms' charges, and gives any maximum of the density on a bond between two like atoms of a non-metal or metalloid to those atoms.", "Electrons between the atoms, as in an electride, count as an atom's unless the density has a maximum there.", "The values leave out spin–orbit coupling.", "The remaining notes are on the crystal's structure and ground state.", "r²SCAN can give a metal moments that are too large, or that the real one lacks, and can choose the wrong order."], "caution": "The crystal's structure or ground state is in some doubt; see the notes after the results.", "values": {"mean_charges_e": {"Ni": 0.26, "Pt": -0.62, "Ga": 0.84}, "charges_of_unlike_sites_e": {"Ni1": 0.38, "Ni2": 0.2, "Pt1": -0.64, "Pt2": -0.59}, "mean_basin_volumes_Å3": {"Ni": 10.5, "Pt": 17.2, "Ga": 10.3}}, "structure": {"cell": {"a": 8.116, "b": 3.872, "c": 7.933, "beta": 103.79}, "sites": [["Ni", "2a", 0, 0, 0], ["Ni", "4i", 0.339, 0, 0.4579], ["Pt", "4i", 0.0091, 0, 0.3323], ["Pt", "4i", 0.3367, 0, 0.11], ["Ga", "4i", 0.3248, 0, 0.7693]], "relaxed_in": "r²SCAN", "starting_structure": "a calculated one from the Alexandria database"}, "ground_state": {"method": "r²SCAN", "program": "our DFT code", "energy_above_hull_meV_per_atom": 52, "magnetic_order": "ferromagnetic", "kind_of_order_is_decided_in_this_method": false}, "notes_on_the_results": {"notes": ["The remaining notes are on the crystal's structure and ground state.", "The magnetic order is undecided, since the lowest states are too close to rank with confidence."]}, "run_times": {"this_property": ["Our DFT code, r²SCAN single point with Bader charges (9 atoms, 768 k-points, spin-polarised): 89 s on 16 vCPUs (AMD EPYC)."]}}